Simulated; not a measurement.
{"material": "amorphous Ti₃₈Ba₃₁Nb₃₁ oxide", "nominal_atomic_percent": {"Ba": 10.9, "Nb": 10.9, "O": 64.85, "Ti": 13.36}, "how_its_cells_were_made": "The learned potential PET-MAD-S 1.6 cooled 6 melts of about 100 atoms (starting temperature 3700 to 4400 K) at 81 to 96 K/ps, with its pressure corrected to DFT's, to 45% of their starting temperature, and then to 300 K in a few ps. VASP, in r²SCAN+rVV10 without spin, then relaxed each glass's atoms and volume at 0 K. Springs kept the hot anions from pairing. So fast a quench leaves more disorder than a real glass has, and the composition may really crystallise or unmix.", "cell": "Number 4 of 6. One cell's values scatter about the glass's.", "atoms_in_the_cell": {"Ba": 11, "Nb": 12, "O": 67, "Ti": 13}, "structure": {"method": "A learned potential's quench, last relaxed in r²SCAN+rVV10 by our DFT code.", "cubic_cell_side_angstrom": 11.837, "positions_angstrom": {"Ba": [[10.29, 5.17, 9.52], [7.31, 3.09, 4.31], [11.07, 8.34, 3.65], [6.49, 2.87, 8.92], [1.82, 2.3, 8.96], [4.62, 0.33, 11.49], [7.87, 9.31, 0.29], [0.38, 8.11, 10.9], [1.74, 0.29, 5.12], [2.89, 6.03, 8.91], [0.09, 4.45, 5.07]], "Nb": [[4.48, 3.82, 0.31], [6.66, 6.07, 10.14], [5.06, 0.33, 6.96], [10.11, 11.3, 6.49], [4.09, 4.37, 6.22], [10.44, 2.15, 2.02], [4.38, 7.91, 11.52], [5.25, 11.31, 3.49], [7.55, 9.24, 5.92], [2.72, 9.85, 2.14], [8.19, 11.29, 3.09], [0.39, 11.71, 11.47]], "O": [[6.23, 7.79, 5.42], [5.44, 4.71, 10.55], [11.5, 10.0, 6.41], [5.11, 6.53, 2.93], [2.71, 5.27, 3.51], [8.53, 6.32, 1.64], [8.09, 0.34, 10.2], [11.48, 3.69, 1.33], [7.62, 9.71, 9.58], [9.2, 2.85, 9.03], [1.21, 7.86, 8.28], [4.43, 9.42, 3.33], [5.24, 7.31, 9.79], [11.16, 10.34, 10.92], [11.52, 3.5, 7.72], [4.09, 5.89, 0.43], [10.93, 5.87, 0.15], [4.46, 6.27, 6.92], [11.66, 7.07, 5.89], [4.22, 3.58, 7.85], [4.32, 3.31, 4.63], [2.31, 4.65, 6.36], [1.89, 2.41, 3.72], [9.3, 3.23, 6.08], [2.54, 4.24, 1.23], [6.94, 5.49, 8.37], [2.85, 8.05, 10.6], [6.26, 4.9, 5.79], [11.55, 0.79, 1.19], [1.59, 9.81, 3.53], [6.66, 10.99, 1.94], [10.94, 2.2, 3.69], [9.23, 2.32, 11.81], [9.32, 10.09, 2.37], [7.55, 7.78, 7.39], [3.71, 11.57, 2.28], [11.29, 1.13, 10.2], [11.27, 0.95, 6.52], [5.84, 0.24, 8.82], [1.31, 6.49, 1.21], [8.34, 7.2, 10.1], [8.97, 3.68, 2.07], [6.75, 10.05, 4.3], [7.98, 4.68, 11.0], [6.58, 10.72, 6.91], [6.42, 4.5, 1.53], [4.4, 2.69, 1.86], [5.93, 1.81, 6.52], [1.54, 10.29, 0.76], [9.11, 0.55, 7.83], [7.04, 8.09, 2.55], [6.37, 7.1, 0.14], [1.06, 4.72, 10.51], [8.82, 1.05, 2.41], [4.4, 11.45, 5.18], [10.84, 5.85, 3.13], [5.0, 9.59, 11.81], [3.3, 0.7, 7.36], [6.27, 2.51, 11.74], [1.99, 0.3, 10.68], [8.89, 9.97, 7.45], [9.04, 8.72, 5.13], [10.38, 7.85, 8.53], [6.49, 0.76, 3.88], [3.26, 8.08, 1.51], [9.08, 11.45, 4.96], [3.65, 2.82, 10.91]], "Ti": [[8.63, 8.38, 8.72], [0.8, 4.85, 0.41], [3.16, 3.41, 3.14], [6.72, 6.34, 1.74], [7.69, 3.46, 0.47], [7.59, 11.26, 8.63], [11.71, 8.2, 7.21], [9.5, 1.5, 10.23], [10.04, 5.28, 1.7], [10.14, 2.43, 7.34], [5.67, 8.1, 3.65], [2.95, 6.15, 1.94], [6.24, 6.34, 6.76]]}}, "density": {"method": "The volume that VASP's r²SCAN+rVV10 gave after the learned potential's quench.", "known_error": "It was 4% from the measured density (root mean square) in 45 oxide glasses and dense films.", "g_per_cm3": 4.32}, "thermal_conductivity": {"method": "Calculated by the harmonic theory of Allen and Feldman, in r²SCAN+rVV10 without spin, by our plane-wave PAW DFT code. That relaxed the cell's atoms again at its volume, to 0.003 eV/Å, and found its force constants by perturbation theory, at 500 eV and Γ. They were interpolated to 4×4×4 wavevectors, with the long-ranged forces of the Born charges. A mode's diffusivity sums its couplings to the others by the heat flux, and we gave that sum's delta function a Gaussian's standard deviation of 0.96 meV, which is four spacings of the lower half of the modes. The modes have Bose–Einstein statistics, and the structure is frozen at every temperature. Anharmonicity, the long free paths of sound waves, any electrons' heat and a film's interfaces are left out.", "known_error": "It usually reads low, and it failed its check on films. For about 55 bulk oxide glasses at room temperature, it gave a median 0.8 of the measured value, and 0.65 to 1.1 for eight in ten. About a quarter of those were measured as diffusivities, which we multiplied by our own heat capacities. For 19 oxide and nitride films the median was 0.8 too, but that range was 0.5 to 1.6, and it predicted the changes between one laboratory's films no better than assuming none. In–Zn and In–Ga–Zn oxides read 0.45 to 0.75, and no oxide of Hf or Zr could be checked. Other temperatures are nearly unchecked, and the cold values can be much lower still, as Si₃N₄'s was at 100 K.", "at_300_k_w_per_m_k": 0.563, "along_x_y_and_z_at_300_k_w_per_m_k": [0.574, 0.554, 0.561], "by_temperature_w_per_m_k": {"100 K": 0.321, "150 K": 0.413, "200 K": 0.478, "250 K": 0.527, "300 K": 0.563, "400 K": 0.611, "500 K": 0.639, "600 K": 0.656}}, "dielectric_response": {"method": "Perturbation theory in r²SCAN+rVV10 by our DFT code, on a shifted 2×2×2 mesh, with the ions' part from the harmonic modes at Γ. One soft mode can dominate that part in a cell.", "known_error": "These weren't themselves checked against measurements. In 356 oxide cells both constants were a median 2% above those of a method in VASP, whose static constant erred by about 25% against measured oxides. That one was 1.6 to 1.8 times too high for five of nine films with much La or Zr, and only 0.4 to 0.6 of the four highest measured constants, those of Nb₂O₅, SrTa₂O₆, LaLuO₃ and a bismuth borate.", "electronic_dielectric_constant": 3.77, "static_dielectric_constant": 15.4, "mean_born_charges_e": {"Ba": 2.91, "Nb": 5.24, "O": -2.22, "Ti": 4.13}}, "run_times": ["r²SCAN+rVV10 relaxation, perturbation theory with a field and Allen–Feldman sums in our DFT code (103 atoms): 908 s on 16 vCPUs (AMD EPYC)."]}